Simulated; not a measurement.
{"formula": "Y2Te4SO14", "space_group": "P-1", "property": "band gap", "method": {"name": "HSE06, without phonons or spin–orbit coupling, but for the values that name the coupling", "program": "dft", "known_error": "In our tests on crystals other than halides to which it gave 4 to 6 eV, HSE06 missed 14 measured band gaps by 0.4 eV on average, nearly always too narrow, and 28 edges of absorption by as much, either way."}, "notes": ["HSE06's band edges were sought on its k-mesh, at points where the ground state's bands lie at or near their edges, and where its own levels pointed to a narrower gap. So a place that symmetry doesn't fix is usually taken from those bands, and is only rough.", "The change that spin–orbit coupling makes to the gap is from HSE06 made self-consistent with it.", "Coordinates of k are in the reciprocal axes of the conventional cell."], "values": {"band_gap_eV": 4.92, "gap_type": "indirect, but nearly direct", "valence_top_at": "zone-boundary point k = (0, 0.5, −0.5)", "conduction_bottom_at": "near k = (−0.38, 0.19, 0.27)", "least_direct_gap_eV": 4.93, "least_direct_gap_at": "near k = (−0.41, 0.24, 0.32)", "band_gap_with_spin_orbit_eV": 4.87, "gap_type_with_spin_orbit": "direct, or nearly so", "least_direct_gap_with_spin_orbit_eV": 4.87}, "structure": {"cell": {"a": 6.834, "b": 9.37, "c": 9.928, "alpha": 90.16, "beta": 72.75, "gamma": 88.7}, "sites": [["Y", "2i", 0.1302, 0.1963, 0.4204], ["Y", "2i", 0.2535, 0.9787, 0.7196], ["Te", "2i", 0.1251, 0.2525, 0.0432], ["Te", "2i", 0.265, 0.897, 0.2145], ["Te", "2i", 0.4274, 0.6364, 0.8576], ["Te", "2i", 0.4435, 0.6958, 0.4586], ["S", "2i", 0.0195, 0.4534, 0.7155], ["O", "2i", 0.0224, 0.9242, 0.3673], ["O", "2i", 0.0256, 0.3797, 0.5827], ["O", "2i", 0.084, 0.4041, 0.2814], ["O", "2i", 0.0842, 0.1225, 0.1941], ["O", "2i", 0.0936, 0.6276, 0.1603], ["O", "2i", 0.1786, 0.114, 0.9047], ["O", "2i", 0.2216, 0.8098, 0.563], ["O", "2i", 0.2262, 0.7815, 0.8811], ["O", "2i", 0.233, 0.4756, 0.7182], ["O", "2i", 0.359, 0.1643, 0.562], ["O", "2i", 0.3942, 0.7342, 0.2794], ["O", "2i", 0.4049, 0.0278, 0.2927], ["O", "2i", 0.4224, 0.2544, 0.0443], ["O", "2i", 0.4382, 0.3177, 0.329]], "relaxed_in": "r²SCAN", "starting_structure": "a calculated one from the Open Quantum Materials Database"}, "ground_state": {"method": "r²SCAN", "program": "dft", "energy_above_hull_meV_per_atom": 0, "band_gap_eV": 4.01, "band_gap_with_spin_orbit_eV": 3.97, "magnetic_order": "none"}, "run_times": {"this_property": ["HSE06 single point with band energies (42 atoms, 12 k-points, bands at 10 k-points): 48 s on 32 vCPUs (AMD EPYC).", "HSE06 single point with band energies (42 atoms, 6 k-points, bands at 3 k-points): 30 s on 16 vCPUs (AMD EPYC).", "HSE06+SOC single point with band energies (42 atoms, 6 k-points, bands at 3 k-points): 2.6 min on 32 vCPUs (AMD EPYC).", "Together these used 1.9 vCPU-hours."]}}